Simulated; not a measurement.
{"formula": "La2MgPd3As4", "space_group": "P-4m2", "property": "orbital make-up of the electronic states", "method": {"name": "r²SCAN, with Löwdin's projections of the states", "program": "our DFT code", "known_error": "In our tests on 61 crystals, our DFT code and VASP agreed within 0.05 eV on a centre and 1 point on a share nine times in ten, but another choice of orbitals often changes a share by 10 to 60% of itself, and typically moves a centre by 0.1 eV, or by 0.3 for an early metal's d and 0.7 for a metal's p."}, "notes": ["Our DFT code projects the states on free atoms' orbitals, made orthogonal by Löwdin's method, and our own script averages over energy, so counts and shares are approximate.", "A shell's centre is the mean energy of the middle 80% of its filled states, over all its element's atoms, and its marks are the means around their 10% and 90% points. Its count includes its share of the bonds, so a formally empty shell has one too.", "Energies are from the Fermi level, and states are counted down to −12 eV, or −17 for La 5d, As 4s and As 4p. A shell may have gaps between its marks, so its centre is a mean and needn't be a level. Weight in a distant band can pull a mark far out, and the centre too.", "Densities of states are of both spins, and are converged to about 5%, except beside narrow peaks and in dips. Those at the Fermi level are averaged over about 0.1 eV, so beside a steep edge they take in its tail.", "The rest of the states lies in shells that aren't named, such as most elements' outer s, or in no orbital, as between the atoms. Most metals' empty p shells aren't projected on, so their neighbours' counts and shares take in part of that weight.", "The d shell of La is wide enough to take in part of the neighbours' states, so its weight in the filled states and at the Fermi level can be too high.", "The f shell of La is empty in the free atom, so its count is mixed in from other states, and its weight in the filled states and at the Fermi level depends much on the projection."], "values": {"filled_shells": {"La 5d": {"electrons_per_atom": 2.1, "centre_eV": -3.06, "lower_mark_eV": null, "upper_mark_eV": -0.7}, "La 4f": {"electrons_per_atom": 0.2, "centre_eV": -1.86, "lower_mark_eV": -5.0, "upper_mark_eV": -0.2}, "Pd 4d": {"electrons_per_atom": 9.2, "centre_eV": -3.63, "lower_mark_eV": -5.5, "upper_mark_eV": -1.7}, "As 4s": {"electrons_per_atom": 1.6, "centre_eV": -11.54, "lower_mark_eV": -12.8, "upper_mark_eV": -5.9}, "As 4p": {"electrons_per_atom": 3.8, "centre_eV": -3.76, "lower_mark_eV": -6.1, "upper_mark_eV": -1.0}}, "states_at_the_fermi_level_per_eV_per_atom": 0.38, "mean_states_per_eV_per_atom_in_ranges_from_the_fermi_level": {"−1.5 to 0 eV": 0.4, "−0.3 to 0 eV": 0.35, "0 to 0.3 eV": 0.32, "0 to 1.5 eV": 0.51}, "shares_at_the_fermi_level_percent": {"As 4p": 40, "Pd 4d": 28, "La 5d": 17, "La 4f": 6, "As 4s": 4, "the rest": 5}, "states_at_the_fermi_level_per_eV_per_atom_of_its_element": {"La 5d": 0.32, "La 4f": 0.11, "Pd 4d": 0.35, "As 4s": 0.041, "As 4p": 0.38}}, "structure": {"cell": {"a": 4.395, "c": 10.523}, "sites": [["La", "2g", 0, 0.5, 0.2644], ["Mg", "1a", 0, 0, 0], ["Pd", "1b", 0.5, 0.5, 0], ["Pd", "2g", 0, 0.5, 0.6182], ["As", "1c", 0.5, 0.5, 0.5], ["As", "1d", 0, 0, 0.5], ["As", "2g", 0, 0.5, 0.8565]], "relaxed_in": "r²SCAN", "starting_structure": "a calculated one from the Alexandria database"}, "ground_state": {"method": "r²SCAN", "program": "our DFT code", "energy_above_hull_meV_per_atom": 61, "magnetic_order": "none"}, "notes_on_the_results": {"notes": ["Part of La 5d lies far down, among the s bands, which pull its lower mark down to −8.9 eV, so that isn't given as a value.", "Within 1.5 eV of the Fermi level the density of states, per eV and atom and averaged over about 0.1 eV, is highest (1.37) at the upper end of that range. Within 1.5 eV of the Fermi level it is lowest (0.16) at +0.60 eV."]}, "run_times": {"this_property": ["Our DFT code, r²SCAN single point with density of states (10 atoms, 256 k-points, 1,575-point k-mesh for the density of states): 32 s on 16 vCPUs (AMD EPYC)."]}}